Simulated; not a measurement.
{"formula": "MgCd3Te4", "space_group": "I-42m", "property": "Raman spectrum", "method": {"name": "harmonic modes at Γ, from force constants by displacements in r²SCAN+rVV10, and Born charges and Raman tensors by perturbation theory in r²SCAN, with Placzek's formula for a powder's areas at 532 nm and 300 K, off resonance", "program": "The DFT code, with our own scripts for the modes, their symmetries and their areas", "known_error": "In our tests on 40 insulators, half of 110 measured Raman lines were met within 1.4%, and nine in ten within 7%; the line of largest area was the one that is measured strongest in 8 of 10 crystals (whose spectra we took from memory), and no efficiency was set against a measured one."}, "notes": ["Strongest means of largest area. Widths aren't calculated, and a narrow line may stand taller.", "Only a few kinds of bond are examined in naming a mode's motion, so it may also stretch others.", "The values leave out spin–orbit coupling.", "The remaining notes are on the crystal's structure and ground state.", "The gap in r²SCAN+rVV10 is typically 20 to 30% too narrow, by our tests.", "With spin–orbit coupling a gap in r²SCAN+rVV10 is usually too narrow, so it needn't be nearer the real one than the gap without."], "caution": "Some of these results are doubtful; see the notes after them.", "structure": {"cell": {"a": 6.497, "c": 12.993}, "sites": [["Mg", "2a", 0, 0, 0], ["Cd", "2b", 0, 0, 0.5], ["Cd", "4d", 0, 0.5, 0.25], ["Te", "8i", 0.2472, 0.2472, 0.1237]], "relaxed_in": "r²SCAN+rVV10", "starting_structure": "a calculated one from the Alexandria database"}, "values": {"lines_allowed_by_symmetry": 14, "strongest_line_cm-1": 56, "strongest_line_percent_of_area": 39, "strongest_line_efficiency_1e-9_per_cm_per_sr": 270, "total_efficiency_1e-9_per_cm_per_sr": 680, "lines": [{"frequency_cm-1": 36, "symmetry": "E", "area_percent_of_strongest": null, "kinetic_energy_and_motion": "Cd 54%, Te 44%"}, {"frequency_cm-1": 43, "symmetry": "B1", "area_percent_of_strongest": null, "kinetic_energy_and_motion": "Cd 66%, Te 34%"}, {"frequency_cm-1": 53, "symmetry": "B2", "area_percent_of_strongest": 90, "kinetic_energy_and_motion": "Te 50%, Cd 41%"}, {"frequency_cm-1": 56, "symmetry": "E", "area_percent_of_strongest": 100, "kinetic_energy_and_motion": "Te 52%, Cd 43%"}, {"frequency_cm-1": 120, "symmetry": "A1", "area_percent_of_strongest": 11, "kinetic_energy_and_motion": "Te 100%"}, {"frequency_cm-1": 128, "symmetry": "E", "area_percent_of_strongest": 25, "kinetic_energy_and_motion": "Cd 78%, Te 20%; stretches Cd–Te"}, {"frequency_cm-1": 129, "symmetry": "A1", "area_percent_of_strongest": 8, "kinetic_energy_and_motion": "Te 100%"}, {"frequency_cm-1": 136, "symmetry": "B2", "area_percent_of_strongest": 10, "kinetic_energy_and_motion": "Cd 77%, Te 23%; stretches Cd–Te"}, {"frequency_cm-1": 142, "symmetry": "E", "area_percent_of_strongest": 4, "kinetic_energy_and_motion": "Te 53%, Cd 47%; stretches Cd–Te"}, {"frequency_cm-1": 145, "symmetry": "B2", "area_percent_of_strongest": 1, "kinetic_energy_and_motion": "Te 57%, Cd 43%; stretches Cd–Te"}, {"frequency_cm-1": 148, "symmetry": "E", "area_percent_of_strongest": "<1", "kinetic_energy_and_motion": "Te 60%, Cd 40%; stretches Cd–Te"}, {"frequency_cm-1": 155, "symmetry": "B1", "area_percent_of_strongest": 4, "kinetic_energy_and_motion": "Te 66%, Cd 34%; stretches Cd–Te"}, {"frequency_cm-1": 247, "symmetry": "E", "area_percent_of_strongest": "<1", "kinetic_energy_and_motion": "Mg 88%; stretches Mg–Te"}, {"frequency_cm-1": 252, "symmetry": "B2", "area_percent_of_strongest": "<1", "kinetic_energy_and_motion": "Mg 88%; stretches Mg–Te"}], "optical_modes_by_where_symmetry_allows_them": {"Raman": "2A1 + 2B1", "Raman and infrared": "4B2 + 6E", "neither Raman nor infrared": "A2"}, "mean_electronic_permittivity": 6.67}, "ground_state": {"method": "r²SCAN+rVV10", "program": "dft", "energy_above_hull_meV_per_atom": 2, "magnetic_order": "none"}, "notes_on_the_results": {"notes": ["Its lines under 50 cm⁻¹ aren't counted among the strongest, in the shares or in the efficiencies. They lie close to the laser's own line, and their areas go nearly as the inverse square of an unsure frequency. As calculated, and in percent of the strongest line above 50 cm⁻¹, those areas are 83 at 36 and 1 at 43 cm⁻¹.", "The line at 53 cm⁻¹ is 90% as strong as the strongest, so a small error could make them change places.", "For the three strongest lines above 50 cm⁻¹, the sites with at least 15% of the kinetic energy are: Te (52%) and Cd2 (39%) in the E line at 56 cm⁻¹; Te (50%) and Cd1 (40%) in the B2 line at 53 cm⁻¹; Cd2 (47%), Cd1 (31%) and Te (20%) in the E line at 128 cm⁻¹. An element's sites are numbered in the structure's order.", "With a least direct gap of only 1.64 eV in r²SCAN+rVV10, the Raman strengths are rough, and in our test a gap of 1.2 eV gave ZnO the wrong strongest line. They grow fast as a gap narrows, so any error in the gap shows in them, and a laser of 2.33 eV that is near the real gap, or above it, gives other strengths, by resonance.", "Polar modes are given at their transverse frequencies, with only the Raman area that is scattered within about 15 cm⁻¹ of those. Their longitudinal and oblique waves scatter at other frequencies, up to 264 cm⁻¹, and are left out of the lines, the total and the shares.", "A separate calculation of its harmonic spectrum, by frozen waves, found no imaginary mode at its own wavevectors."]}, "run_times": {"this_property": ["r²SCAN+rVV10 finite-difference Γ-point phonons with their ground state (8 atoms, 75 k-points): 50 s on 16 vCPUs (AMD EPYC).", "r²SCAN DFPT permittivity and Born charges with their ground state (8 atoms, 75 k-points, 7×7×7 k-mesh for the density and further k-points of its own for the field's response): 45 s on 16 vCPUs (AMD EPYC).", "r²SCAN DFPT Raman tensors and χ⁽²⁾ with their ground state (8 atoms, 4×4×4 k-mesh, 7×7×7 k-mesh for the density and further k-points of its own for the field's response): 8.0 min on 16 vCPUs (AMD EPYC).", "Together these used 2.5 vCPU-hours."]}}